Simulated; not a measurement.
{"formula": "SiO2", "space_group": "Immm", "property": "refractive index and optical absorption", "method": {"name": "r²SCAN by independent particles, moved to HSE06's gap, without excitons, local fields, phonons or spin–orbit coupling", "program": "dft", "known_error": "In our tests on 54 crystals with direct gaps over 1.2 eV, it missed the refractive index measured below the gap by 3% on average, while Abbe numbers were about a quarter too high, and absorption near the edge was often only half the measured."}, "notes": ["The onsets share the error of HSE06's gap. In our tests on 19 crystals other than halides to which it gave over 6 eV, HSE06 missed the measured gap, mostly an edge of absorption, by 0.65 eV on average, and was usually too narrow.", "The remaining notes are on the crystal's structure and ground state.", "A real form can lie above another if it is made at high pressure or temperature. DFT can also misrank two forms, as r²SCAN puts rutile above anatase, and hcp Co above bcc.", "The gap in r²SCAN is typically 20 to 30% too narrow, by our tests."], "caution": "The crystal's structure or ground state is in some doubt; see the notes after the results.", "values": {"refractive_index_at_long_wavelengths": 1.37, "electronic_permittivity": 1.88, "refractive_index_at_589_nm": 1.38, "birefringence_at_long_wavelengths": 0.001, "birefringence_at_589_nm": 0.001, "abbe_number": 86, "onset_of_direct_absorption_at_1_per_μm_eV": 9.19, "onset_above_band_gap_eV": 1.71, "onset_of_direct_absorption_at_10_per_μm_eV": 9.5, "direct_absorption_at_589_nm_per_μm": 0, "efficiency_of_an_ideal_solar_cell_0.5_μm_thick_by_direct_absorption_percent": 0.0}, "measured": ["Measured on SiO2 (amorphous): electronic permittivity 2.13 (293 K, square of refractive index).", "Measured on SiO2 (α-quartz, P3121): electronic permittivity 2.4.", "Measured on SiO2 (amorphous): electronic permittivity 2.098 (extrapolated from visible refractive index, refractive index dispersion).", "Measured on SiO2 (quartz): refractive index 1.544 (at 589 nm, uniaxial crystal).", "Measured on SiO2 (amorphous): refractive index 1.46 (infrared).", "Measured on SiO2 (phase not stated): size of the birefringence 0.009.", "Measured on SiO2 (quartz, P3121): size of the birefringence 0.009 (amethyst quartz)."], "structure": {"cell": {"a": 7.508, "b": 14.223, "c": 18.998}, "sites": [["Si", "4i", 0, 0, 0.1541], ["Si", "8l", 0, 0.2007, 0.0837], ["Si", "8m", 0.2936, 0, 0.2736], ["Si", "16o", 0.2064, 0.202, 0.3248], ["O", "4g", 0, 0.2107, 0], ["O", "4j", 0.5, 0, 0.2505], ["O", "8k", 0.25, 0.25, 0.25], ["O", "8l", 0, 0.0912, 0.1047], ["O", "8l", 0, 0.2176, 0.344], ["O", "8m", 0.176, 0, 0.2028], ["O", "16o", 0.1761, 0.2507, 0.1143], ["O", "16o", 0.2502, 0.4088, 0.1792]], "relaxed_in": "r²SCAN", "starting_structure": "a measured one from the Crystallography Open Database"}, "ground_state": {"method": "r²SCAN", "program": "dft", "energy_above_hull_meV_per_atom": 19, "magnetic_order": "none"}, "notes_on_the_results": {"notes": ["Every transition is moved up by 1.04 eV, which makes the least direct gap 7.48 eV, as in HSE06. That is also its band gap.", "The transition across r²SCAN's least direct gap, at Γ, is forbidden or nearly so: its Kane energy 2|p|²/m is under 0.01 eV. The first transition at that point whose mean Kane energy is 1 eV or more lies 1.80 eV higher.", "Direct absorption that is under 1 per μm, but can still matter in a thick piece, begins at the least direct gap of 7.48 eV.", "Some polarisation reaches 1 per μm at 9.11 eV, and at 9.30 eV all of them do, a spread of 0.19 eV. By axis, it is first reached at 9.23 eV along a, 9.11 eV along b and 9.30 eV along c.", "Up to 14 eV, the mean ε₂, smoothed by 0.1 eV, has a peak of 2.0 at 11.9 eV.", "The remaining notes are on the crystal's structure and ground state.", "The crystal lies 19 meV per atom above another structure of this formula, a measured one (COD 9005017) in space group P3_221."]}, "run_times": {"this_property": ["HSE06 single point with band energies (54 atoms, 9 k-points, bands at 5 k-points): 41 s on 32 vCPUs (AMD EPYC).", "r²SCAN single point with independent-particle optics (54 atoms, 24 k-points, 12-point k-mesh for the optics, 356 bands, k·p interpolation between the k-points): 5.8 min on 4 vCPUs (Intel Xeon 6975P-C).", "r²SCAN single point with independent-particle optics (54 atoms, 24 k-points, 1 k-point for the optics, 129 empty bands): 64 s on 4 vCPUs (AMD EPYC 9R45).", "Together these used 49 vCPU-minutes."]}}